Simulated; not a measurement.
{"formula": "Ca2LaAgSe4", "space_group": "P2/m", "property": "spin–orbit splittings at the band edges", "method": {"name": "r²SCAN with spin–orbit coupling", "program": "dft", "known_error": "In our tests on 11 semiconductors with no atom heavier than tellurium, r²SCAN's split-off energies were typically 5% under the measured ones (in Carrier and Wei, arXiv:cond-mat/0403409), while its gaps are usually too narrow, and its spin splittings have had only one test against measurement (Sakano et al., arXiv:1205.3005)."}, "notes": ["The bands, and so the gap, were made self-consistent with spin–orbit coupling, with no atom moved.", "The crystal has an inversion, which with time reversal keeps every level twofold, so no band's spins are split.", "Coordinates of k are in the reciprocal axes of the conventional cell.", "The remaining notes are on the crystal's structure and ground state.", "r²SCAN+rVV10 puts Cu's and Ag's filled d levels too high, so such a compound's gap is typically 0.6 to 1.1 eV too narrow, and can close."], "values": {"r²SCAN_gap_without_the_coupling_eV": 1.32, "r²SCAN_gap_with_the_coupling_eV": 1.3, "valence_top_at": "zone-boundary point k = (0.5, 0, 0)", "conduction_bottom_at": "Γ", "valence_spin_splitting_meV": 0, "valence_spin_splitting_coefficient_α_eV_Å": 0, "conduction_spin_splitting_meV": 0, "conduction_spin_splitting_coefficient_α_eV_Å": 0}, "structure": {"cell": {"a": 7.123, "b": 4.244, "c": 7.33, "beta": 109.55}, "sites": [["Ag", "1a", 0, 0, 0], ["Ca", "1f", 0, 0.5, 0.5], ["Ca", "1g", 0.5, 0, 0.5], ["La", "1e", 0.5, 0.5, 0], ["Se", "2m", 0.2476, 0, 0.744], ["Se", "2n", 0.2478, 0.5, 0.251]], "relaxed_in": "r²SCAN+rVV10", "starting_structure": "a calculated one from the Alexandria database"}, "ground_state": {"method": "r²SCAN+rVV10", "program": "dft", "energy_above_hull_meV_per_atom": 77, "magnetic_order": "none"}, "notes_on_the_results": {"notes": ["Without the coupling, neither edge is a threefold level that lies clear of the other bands, so no split-off energy is given."]}, "run_times": {"this_property": ["r²SCAN single point, 2 runs (8 atoms): 8 s (48 k-points) and 19 s (200 k-points) on 4 vCPUs (AMD EPYC).", "r²SCAN single point with band energies, 3 runs (8 atoms, 48 k-points): from 13 s (bands at 26 k-points) to 20 s (bands at 115 k-points) on 4 vCPUs (AMD EPYC), summing to 50 s.", "r²SCAN+SOC single point with band energies (8 atoms, 48 k-points, with a search for the band edges over many further k-points): 13 s on 16 vCPUs (AMD EPYC).", "Together these used 8.6 vCPU-minutes."]}}